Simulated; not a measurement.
{"formula": "Ba2CdUS5", "space_group": "Cmc2_1", "property": "Bader charges", "method": {"name": "r²SCAN+rVV10, with Bader's analysis of the density", "program": "our DFT code", "known_error": "In our tests on over 100 crystals, our DFT code's and VASP's mean charges of an element differed by 0.01 e in the median, and by about 0.3 e at most, in perchlorates, where our DFT code's match a calculation with all the electrons."}, "notes": ["Sites are numbered by element in the order of the structure's list, and are given only where an element's atoms differ by 0.05 e or more.", "A Bader charge is not an oxidation state: in a salt it's usually smaller, and in an alloy it also counts how the atoms share the space.", "Our own script averages the atoms' charges, and gives any maximum of the density on a bond between two like atoms of a non-metal or metalloid to those atoms.", "The values leave out spin–orbit coupling.", "The remaining notes are on the crystal's structure and ground state.", "A partly filled 5f shell has several states in r²SCAN, and a calculation can end in one that is up to 0.1 eV per atom above the lowest, with another gap and another ranking of the magnetic orders.", "The ground state's moments on uranium are the spins alone, without the orbital moments that spin–orbit coupling brings. The real moments on uranium, and their order, may be quite different, or they may vanish.", "r²SCAN puts the filled 5f levels of uranium too high and the empty ones too low, so the real gap may be much wider than r²SCAN's.", "With spin–orbit coupling a gap in r²SCAN+rVV10 is usually too narrow, so it needn't be nearer the real one than the gap without.", "r²SCAN+rVV10 can choose the wrong magnetic order, or give one to a crystal that really has none."], "caution": "The crystal's structure or ground state is in some doubt; see the notes after the results.", "structure": {"cell": {"a": 4.196, "b": 17.789, "c": 12.864}, "sites": [["Ba", "4a", 0, 0.1093, 0], ["Ba", "4a", 0, 0.1286, 0.3771], ["Cd", "4a", 0, 0.4578, 0.2377], ["U", "4a", 0, 0.2073, 0.673], ["S", "4a", 0, 0.0569, 0.6315], ["S", "4a", 0, 0.2867, 0.0358], ["S", "4a", 0, 0.3079, 0.3131], ["S", "4a", 0, 0.3553, 0.685], ["S", "4a", 0, 0.4952, 0.9159]], "relaxed_in": "r²SCAN+rVV10", "starting_structure": "a calculated one from the Alexandria database"}, "values": {"mean_charges_e": {"Ba": 1.49, "Cd": 0.86, "U": 2.1, "S": -1.19}, "charges_of_unlike_sites_e": {"S1": -1.02, "S2": -1.23, "S3": -1.23, "S4": -1.26, "S5": -1.2}, "mean_basin_volumes_Å3": {"Ba": 26.2, "Cd": 19.4, "U": 19.9, "S": 29.7}}, "ground_state": {"method": "r²SCAN+rVV10", "program": "our DFT code", "energy_above_hull_meV_per_atom": 2, "magnetic_order": "ferromagnetic", "kind_of_order_is_decided_in_this_method": false}, "notes_on_the_results": {"notes": ["The remaining notes are on the crystal's structure and ground state.", "The magnetic order is undecided, since the lowest states are too close to rank with confidence."]}, "run_times": {"this_property": ["Our DFT code, r²SCAN+rVV10 single point with Bader charges (18 atoms, 160 k-points, spin-polarised): 4.2 min on 16 vCPUs (Intel Xeon)."]}}